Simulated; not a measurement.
{"formula": "TaNb2Ru5B2", "space_group": "P4/mbm", "property": "orbital make-up of the electronic states", "method": {"name": "r²SCAN, with Löwdin's projections of the states", "program": "our DFT code", "known_error": "In our tests on 61 crystals, our DFT code and VASP agreed within 0.05 eV on a centre and 1 point on a share nine times in ten, but another choice of orbitals often changes a share by 10 to 60% of itself, and typically moves a centre by 0.1 eV, or by 0.3 for an early metal's d and 0.7 for a metal's p."}, "notes": ["Our DFT code projects the states on free atoms' orbitals, made orthogonal by Löwdin's method, and our own script averages over energy, so counts and shares are approximate.", "A shell's centre is the mean energy of the middle 80% of its filled states, over all its element's atoms, and its marks are the means around their 10% and 90% points. Its count includes its share of the bonds, so a formally empty shell has one too.", "Energies are from the Fermi level, and states are counted down to −12 eV, or −17 for Ta 5d, Nb 4d and B 2p. A shell may have gaps between its marks, so its centre is a mean and needn't be a level. Weight in a distant band can pull a mark far out, and the centre too.", "Densities of states are of both spins, and are converged to about 5%, except beside narrow peaks and in dips. Those at the Fermi level are averaged over about 0.1 eV, so beside a steep edge they take in its tail.", "The rest of the states lies in shells that aren't named, such as most elements' outer s, or in no orbital, as between the atoms. Most metals' empty p shells aren't projected on, so their neighbours' counts and shares take in part of that weight.", "These states are calculated without spin–orbit coupling, which would split Ta 5d."], "values": {"filled_shells": {"Ta 5d": {"electrons_per_atom": 3.7, "centre_eV": -3.54, "lower_mark_eV": -5.6, "upper_mark_eV": -1.5}, "Nb 4d": {"electrons_per_atom": 3.9, "centre_eV": -2.94, "lower_mark_eV": -5.6, "upper_mark_eV": -0.8}, "Ru 4d": {"electrons_per_atom": 7.2, "centre_eV": -3.34, "lower_mark_eV": -5.9, "upper_mark_eV": -1.3}, "B 2p": {"electrons_per_atom": 2.4, "centre_eV": -4.71, "lower_mark_eV": -6.6, "upper_mark_eV": -1.7}}, "states_at_the_fermi_level_per_eV_per_atom": 0.19, "mean_states_per_eV_per_atom_in_ranges_from_the_fermi_level": {"−1.5 to 0 eV": 0.54, "−0.3 to 0 eV": 0.25, "0 to 0.3 eV": 0.13, "0 to 1.5 eV": 0.75}, "shares_at_the_fermi_level_percent": {"Nb 4d": 44, "Ru 4d": 41, "B 2p": 4, "Ta 5d": 4, "the rest": 7}, "states_at_the_fermi_level_per_eV_per_atom_of_its_element": {"Ta 5d": 0.073, "Nb 4d": 0.43, "Ru 4d": 0.16, "B 2p": 0.038}}, "structure": {"cell": {"a": 9.414, "c": 2.994}, "sites": [["Ta", "2a", 0, 0, 0], ["Nb", "4g", 0.1763, 0.6763, 0], ["Ru", "2c", 0, 0.5, 0.5], ["Ru", "8j", 0.0711, 0.2185, 0.5], ["B", "4g", 0.3789, 0.8789, 0]], "relaxed_in": "r²SCAN", "starting_structure": "a calculated one from the Alexandria database"}, "ground_state": {"method": "r²SCAN", "program": "our DFT code", "energy_above_hull_meV_per_atom": 0, "magnetic_order": "none"}, "notes_on_the_results": {"notes": ["Within 1.5 eV of the Fermi level the density of states, per eV and atom and averaged over about 0.1 eV, is highest (1.44) at +0.85 eV. Within 1.5 eV of the Fermi level it is lowest (0.11) at +0.25 eV."]}, "run_times": {"this_property": ["Our DFT code, r²SCAN single point with density of states (20 atoms, 192 k-points, 1,078-point k-mesh for the density of states): 60 s on 16 vCPUs (Intel Xeon)."]}}